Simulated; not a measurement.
{"formula": "Rb2TlMn2Cl7", "space_group": "I4/mmm", "property": "refractive index and optical absorption", "method": {"name": "r²SCAN+U+rVV10 by independent particles, moved to HSE06's gap, without excitons, local fields, phonons or spin–orbit coupling", "program": "dft", "known_error": "We have no test on magnets, and in our tests on 54 other crystals with direct gaps over 1.2 eV, it missed the refractive index measured below the gap by 3% on average."}, "notes": ["In a magnet one shift for all transitions is crude, and those within an ion's own shell, which colour many such crystals, are missing. If p, d or f levels of Tl form a band edge, spin–orbit coupling mixes them, which can brighten a weak or forbidden transition, though not one that parity forbids, and can shrink the spread between polarisations.", "Spin–orbit coupling, which is left out, narrows the band gap by an estimated 0.41 eV, and may move the onsets by as much.", "The onsets share the error of HSE06's gap. In our tests on 44 magnetic insulators of 3d metals, HSE06 missed the measured gap, mostly an edge of absorption, by 0.7 eV on average, and was usually too wide.", "The remaining notes are on the crystal's structure and ground state.", "In our tests on five chlorides and bromides, the gap in r²SCAN with a U was up to 1.5 eV too narrow.", "With spin–orbit coupling a gap in r²SCAN+U+rVV10 is usually too narrow, so it needn't be nearer the real one than the gap without.", "r²SCAN+U+rVV10 can choose the wrong magnetic order, or give one to a crystal that really has none."], "values": {"refractive_index_at_long_wavelengths": 1.79, "electronic_permittivity": 3.2, "refractive_index_at_589_nm": 1.82, "birefringence_at_long_wavelengths": 0.005, "birefringence_at_589_nm": 0.007, "abbe_number": 34, "onset_of_direct_absorption_at_1_per_μm_eV": 5.45, "onset_above_band_gap_eV": 0.08, "onset_of_direct_absorption_at_10_per_μm_eV": 5.65, "direct_absorption_at_589_nm_per_μm": 0, "efficiency_of_an_ideal_solar_cell_0.5_μm_thick_by_direct_absorption_percent": 0.0}, "structure": {"cell": {"a": 5.003, "c": 25.943}, "sites": [["Rb", "4e", 0, 0, 0.1812], ["Tl", "2a", 0, 0, 0], ["Mn", "4e", 0, 0, 0.4022], ["Cl", "2b", 0, 0, 0.5], ["Cl", "4e", 0, 0, 0.306], ["Cl", "8g", 0, 0.5, 0.0938]], "relaxed_in": "r²SCAN+U+rVV10 (U = 1.7 eV on Mn)", "starting_structure": "a calculated one from the Alexandria database"}, "ground_state": {"method": "r²SCAN+U+rVV10", "program": "dft", "energy_above_hull_meV_per_atom": 8, "magnetic_order": "antiferromagnetic"}, "notes_on_the_results": {"notes": ["Every transition is moved up by 0.74 eV, which makes the least direct gap 5.42 eV, as in HSE06. The band gap in HSE06 is 5.37 eV, and without phonons nothing is absorbed between the two.", "The transition across r²SCAN+U+rVV10's least direct gap is weak: its Kane energy 2|p|²/m is 0.17 eV, as a mean over polarisations (0.00 across c and 0.52 along c). The first transition at that point whose mean Kane energy is 1 eV or more lies 0.97 eV higher.", "Some polarisation reaches 1 per μm at 5.42 eV, and at 5.51 eV all of them do, a spread of 0.08 eV. By axis, it is first reached at 5.51 eV across c and 5.42 eV along c.", "Up to 12 eV, the mean ε₂, smoothed by 0.1 eV, has peaks of 0.75 at 5.7 eV, 6.0 at 6.9 eV, 3.2 at 8.9 eV and 3.2 at 10.7 eV."]}, "run_times": {"this_property": ["HSE06 single point with band energies (24 atoms, 15 k-points, bands at 10 k-points, spin-polarised): 45 s on 32 vCPUs (Intel Xeon).", "r²SCAN+U+rVV10 single point with independent-particle optics (24 atoms, 64 k-points, 32-point k-mesh for the optics, 246 bands, k·p interpolation between the k-points, spin-polarised): 3.4 min on 16 vCPUs (Intel Xeon).", "r²SCAN+U+rVV10 single point with independent-particle optics (24 atoms, 64 k-points, 1 k-point for the optics, 85 empty bands, spin-polarised): 28 s on 16 vCPUs (AMD EPYC).", "Together these used 86 vCPU-minutes."]}}